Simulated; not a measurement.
{"formula": "PtCuSb", "space_group": "Cmce", "property": "relaxed structure and formation energy", "method": {"name": "r²SCAN", "program": "our DFT code", "known_error": "On compounds other than oxides and halides in our tests, it missed measured formation enthalpies by 0.06 eV per atom and volumes by 1.6% on average. Its competing phases and elements may have used any of our builds. Put on one zero, their energies agreed within 0.13 meV per atom in nine of ten, but about one magnetic run in fifty ended in another state."}, "notes": ["A learned potential took the relaxation's first steps, and DFT finished it. No distortion of lower symmetry was looked for, except any that an order of spins or orbitals brings, so the crystal may be unstable against one.", "The values with spin–orbit coupling rest on a further run, with no atom moved. All the others leave it out. In our tests on six compounds, our DFT code and VASP differed by 0.01 eV per atom on average in the coupling's effect on the formation energy.", "The hull is built from a list of measured and predicted phases of these elements, in the same method. Most of those were relaxed by a learned potential and then loosely by DFT, which in a few left the potential's cell as it was.", "In our tests the cohesive energies of 22 transition metals missed by 0.4 eV per atom on average, and a compound carries its elements' errors in proportion.", "The states at the Fermi level are averaged over about 0.1 eV.", "The formation energy is relative to fcc Pt, fcc Cu and rhombohedral Sb.", "Our list of phases has no other structure of this formula, so none was compared."], "values": {"formation_energy_eV_per_atom": -0.246, "energy_above_hull_meV_per_atom": 102, "cohesive_energy_eV_per_atom": 4.29, "band_gap_eV": 0.0, "states_at_fermi_level_per_eV_per_atom": 0.34, "unenhanced_sommerfeld_coefficient_mJ_per_K2_per_mol_of_atoms": 0.81, "density_g_per_cm3": 11.96, "volume_Å3_per_atom": 17.6, "magnetic_order": "none", "formation_energy_with_spin_orbit_eV_per_atom": -0.223, "band_gap_with_spin_orbit_eV": 0.0, "states_at_fermi_level_with_spin_orbit_per_eV_per_atom": 0.36, "dimensions_of_bonding": 3, "is_polar": false, "nearest_neighbours_Å": {"Pt–Cu": 2.62, "Pt–Sb": 2.69}, "neighbours": {"Pt": "4 Cu (2 at 2.62 and 2 at 2.63 Å), 4 Sb (1 at 2.69, 1 at 2.70 and 2 at 2.76 Å) and 1 Pt at 2.96 Å", "Cu": "4 Pt (2 at 2.62 and 2 at 2.63 Å), 2 Cu at 2.70 Å and 4 Sb (2 at 2.72 and 2 at 3.16 Å)", "Sb": "4 Pt (1 at 2.69, 1 at 2.70 and 2 at 2.76 Å) and 4 Cu (2 at 2.72 and 2 at 3.16 Å)"}, "shortest_distances_of_other_pairs_Å": {"Sb–Sb": 3.41}, "lowest_mixture_of_other_formulas": [{"formula": "PtSb2", "space_group": "Pa-3", "share_of_atoms": 0.5, "formation_energy_eV_per_atom": -0.53, "structure_is_from": "the Materials Project"}, {"formula": "PtCu3", "space_group": "Pm-3m", "share_of_atoms": 0.333, "formation_energy_eV_per_atom": -0.158, "structure_is_from": "the Materials Project"}, {"formula": "PtCu", "space_group": "R-3m", "share_of_atoms": 0.167, "formation_energy_eV_per_atom": -0.184, "structure_is_from": "the Materials Project"}], "energy_above_that_mixture_meV_per_atom": 102}, "structure": {"cell": {"a": 5.395, "b": 12.031, "c": 6.507}, "sites": [["Pt", "8f", 0, 0.1179, 0.0641], ["Cu", "8e", 0.25, 0.4594, 0.25], ["Sb", "8f", 0, 0.1647, 0.4696]], "relaxed_in": "r²SCAN", "before_relaxation": {"source": "a calculated one from the Alexandria database", "space_group": "Cmce", "cell": {"a": 5.449, "b": 12.141, "c": 6.554}, "sites": [["Pt", "8f", 0, 0.1178, 0.065], ["Cu", "8e", 0.25, 0.4599, 0.25], ["Sb", "8f", 0, 0.1656, 0.4707]]}}, "notes_on_the_results": {"notes": ["No lower state came from starting with parallel spins."]}, "run_times": {"relaxation_and_ground_state": ["The learned potential PET-MAD, first guess at the structure, which DFT may not use (12 atoms): 13 s on 4 vCPUs (Intel Xeon).", "Our DFT code, r²SCAN single point, 5 runs (12 atoms): from 17 s (160 k-points, light settings) to 64 s (384 k-points) on 4 vCPUs (Intel Xeon), summing to 3.0 min.", "Our DFT code, r²SCAN relaxation (12 atoms, 200 k-points, 7 steps): 16 s on 16 vCPUs (Intel Xeon).", "Our DFT code, r²SCAN single point with band energies (12 atoms, 240 k-points, bands at 193 k-points): 19 s on 16 vCPUs (Intel Xeon).", "Our DFT code, r²SCAN single point with density of states (12 atoms, 135 k-points, 1,080-point k-mesh for the density of states): 16 s on 16 vCPUs (Intel Xeon).", "Our DFT code, r²SCAN+SOC single point with density of states (12 atoms, 135 k-points, 1,080-point k-mesh for the density of states): 30 s on 16 vCPUs (AMD EPYC).", "Together these used 35 vCPU-minutes."]}}